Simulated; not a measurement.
{"material": "amorphous Sb₃₈Ge₂₇S₃₅", "family": "infrared chalcogenide glasses", "design": {"base": "Ge", "second": "Sb", "second_percent": 38, "third": "S", "third_percent": 35, "fourth": null, "fourth_percent": 0}, "nominal_atomic_percent": {"Ge": 27.0, "S": 35.0, "Sb": 38.0}, "method": "One cell of this glass, which learned potentials quenched from the melt and DFT then relaxed. One cell's values scatter about the glass's. The melts were cooled under a load, which was chosen to bring six trial glasses near their measured densities. So fast a quench leaves more disorder than a real glass has, and the composition may really crystallise or unmix. VASP then calculated the cells in r²SCAN+rVV10 at one k-point, without spin. A cell counts as relaxed if no force is over 0.15 eV/Å. A learned potential proposes how the ions follow a strain or a field, and directions in which it slides are pinned. That can leave one cell's modulus a fifth too high. The moduli are Voigt's averages, an upper bound. Neighbours are counted within 0.4 Å of the sum of their covalent radii but not across four-membered rings, and their means are over the atoms. The mean bond length averages each kind of bond's median. The formation energy is from the elements' crystals and molecules, whose runs had their own cutoff and k-meshes, with no correction. The electrons' responses are plain r²SCAN's. The spectrum is of independent electrons on a finer mesh, with the empty bands raised by HSE06's shift. Tauc's line is fitted where α is 100,000 to 400,000 per cm. The index is at 1550 nm, from that spectrum alone. The index leaves out the defects' absorption, below the Tauc gap or under 0.25 eV in r²SCAN. A nearly gapless cell's index can be a fifth from the others'.", "check_against_measurements": {"summary": "Against measurements on chalcogenide films and glasses, this method's mean error, and its root-mean-square error in a change, were: density 3% low and 4% (32 cases, and 1 with no value); Young's modulus 14% low and 20% (32 cases); index 7% high and 11% (18 cases); dielectric constant κ 4% high and 24% (8 cases, and 2 with no value); Tauc gap 22% low and 29% (27 cases). Over amorphous materials of all sorts, they were 1% high and 2% for 50 bond lengths, and 1% high and 13% for 53 coordination numbers. Between like materials the Tauc gap did no better than predicting no change. There were too few cases to judge dielectric constant κ. No formation energy or thermal conductivity was compared.", "properties": {"density": {"bar": "met", "least_change_taken_as_resolved": "10%"}, "Young's modulus": {"bar": "missed, with an error in a change of 20%, against a bar of 13% and 44% for predicting no change", "least_change_taken_as_resolved": "22%"}, "refractive index": {"bar": "missed, with an error in a change of 11%, against a bar of 3.5% and 22% for predicting no change", "least_change_taken_as_resolved": "13%"}, "mean bond length": {"bar": "missed, with an error in a change of 2.7% among films, against a bar of 2% and 22% for predicting no change", "least_change_taken_as_resolved": "4%"}, "mean coordination number": {"bar": "missed, with an error in a change of 13% (15% among films), against a bar of 10% and 69% for predicting no change", "least_change_taken_as_resolved": "17%"}}, "failed": {"Tauc gap, between like materials": "an error in a change of 29%, against a bar of 9% and 24% for predicting no change"}}, "atoms_in_the_cell": {"Ge": 27, "S": 35, "Sb": 38}, "density_g_per_cm3": 4.661, "youngs_modulus_gpa": 27.26, "mean_coordination": 2.96, "mean_bond_length_angstrom": 2.554, "formation_energy_ev_per_atom": -0.063, "bulk_modulus_gpa": 21.826, "shear_modulus_gpa": 10.551, "failures": [], "structure_from_the_learned_potential": {"cubic_cell_side_angstrom": 13.961, "positions_angstrom": {"Ge": [[7.643, 2.863, 4.814], [12.132, 0.254, 13.894], [8.282, 0.289, 6.776], [5.615, 5.138, 2.273], [0.077, 3.112, 10.955], [7.155, 11.747, 2.887], [9.949, 3.122, 8.923], [12.035, 1.956, 11.948], [1.436, 3.043, 6.028], [0.473, 10.475, 7.379], [5.571, 12.174, 5.434], [8.217, 8.606, 1.253], [12.637, 8.279, 4.443], [13.086, 5.208, 4.571], [13.882, 11.218, 5.084], [3.338, 11.063, 5.549], [12.518, 10.675, 9.615], [0.419, 0.594, 2.741], [4.69, 0.887, 11.871], [9.045, 11.588, 0.01], [6.604, 3.537, 13.613], [4.908, 3.299, 7.392], [2.663, 1.435, 8.966], [11.982, 7.093, 13.896], [1.737, 8.188, 12.837], [10.007, 2.65, 13.249], [8.097, 5.437, 2.302]], "S": [[7.454, 10.96, 4.991], [10.74, 12.664, 12.887], [0.035, 2.402, 1.28], [10.48, 11.155, 8.762], [4.995, 5.028, 5.904], [12.355, 1.266, 4.118], [4.323, 6.892, 2.751], [13.375, 8.892, 8.519], [10.512, 1.446, 1.217], [3.51, 9.706, 3.803], [2.715, 10.12, 7.476], [0.393, 1.521, 9.216], [12.065, 6.654, 3.056], [8.845, 12.779, 1.981], [0.15, 9.638, 3.499], [10.086, 9.694, 0.807], [1.678, 6.231, 11.748], [6.08, 13.549, 7.055], [3.821, 8.632, 13.429], [8.571, 0.811, 4.587], [6.391, 9.984, 1.705], [13.627, 6.998, 5.995], [8.58, 7.483, 3.14], [1.756, 12.542, 4.898], [12.154, 7.77, 11.672], [12.648, 4.857, 13.517], [13.288, 12.973, 1.389], [5.416, 13.077, 3.373], [7.256, 7.413, 13.704], [9.165, 4.253, 3.898], [1.102, 10.009, 11.739], [10.958, 9.448, 5.352], [13.943, 12.204, 8.749], [4.864, 4.861, 0.18], [0.493, 7.7, 0.687]], "Sb": [[6.728, 12.455, 9.91], [1.584, 4.93, 7.896], [3.381, 1.324, 6.36], [7.628, 2.847, 7.514], [3.01, 12.408, 0.602], [1.055, 5.242, 13.948], [6.382, 1.534, 1.494], [6.512, 2.648, 11.116], [4.245, 9.84, 11.321], [13.274, 1.577, 6.666], [11.687, 3.932, 7.064], [12.002, 3.106, 2.488], [6.785, 6.414, 10.396], [2.57, 2.11, 12.91], [1.718, 4.445, 3.814], [7.446, 6.241, 7.599], [1.449, 13.443, 12.362], [10.479, 0.785, 10.078], [5.645, 8.514, 4.052], [8.445, 0.744, 12.096], [5.133, 2.998, 3.754], [8.853, 5.154, 13.699], [10.014, 7.244, 8.453], [11.296, 11.779, 4.58], [12.817, 5.083, 9.477], [3.484, 13.18, 10.23], [3.628, 3.93, 9.639], [5.551, 8.453, 7.364], [12.61, 10.084, 12.24], [5.613, 13.117, 13.65], [7.573, 10.265, 8.302], [8.509, 8.712, 10.48], [3.337, 1.188, 1.558], [2.794, 6.341, 5.703], [6.848, 10.847, 12.216], [10.023, 5.213, 10.483], [10.807, 13.059, 7.238], [4.179, 7.445, 9.681]]}}, "structure_relaxed_by_dft": {"cubic_cell_side_angstrom": 14.005, "positions_angstrom": {"Ge": [[7.628, 2.81, 4.812], [12.117, 0.189, 13.889], [8.301, 0.376, 7.015], [5.639, 5.161, 2.247], [0.152, 3.116, 10.864], [7.146, 11.849, 2.913], [10.009, 3.141, 8.977], [12.157, 1.956, 11.952], [1.43, 3.038, 5.952], [0.494, 10.483, 7.451], [5.565, 12.277, 5.512], [8.363, 8.644, 1.431], [12.639, 8.301, 4.475], [13.114, 5.209, 4.533], [13.937, 11.229, 5.161], [3.354, 11.111, 5.593], [12.567, 10.709, 9.722], [0.268, 0.518, 2.795], [4.745, 0.821, 11.917], [9.063, 11.55, 0.07], [6.654, 3.596, 13.589], [4.876, 3.35, 7.372], [2.656, 1.392, 8.929], [12.016, 7.097, 13.953], [1.787, 8.207, 12.882], [10.045, 2.633, 13.118], [8.14, 5.405, 2.302]], "S": [[7.453, 11.088, 5.024], [10.722, 12.64, 12.891], [0.075, 2.324, 1.267], [10.501, 11.262, 8.981], [4.981, 5.151, 5.989], [12.254, 1.328, 4.027], [4.374, 6.934, 2.792], [13.411, 8.917, 8.608], [10.516, 1.519, 1.121], [3.531, 9.762, 3.836], [2.744, 10.099, 7.51], [0.365, 1.551, 9.089], [12.052, 6.701, 3.068], [8.808, 12.896, 1.963], [0.168, 9.64, 3.58], [10.206, 9.816, 1.163], [1.628, 6.244, 11.787], [6.061, 13.644, 7.164], [3.916, 8.664, 13.299], [8.603, 0.766, 4.784], [6.479, 9.993, 1.759], [13.583, 6.986, 6.025], [8.55, 7.423, 3.287], [1.747, 12.576, 4.946], [12.172, 7.778, 11.71], [12.686, 4.823, 13.583], [13.185, 12.943, 1.391], [5.383, 13.148, 3.417], [7.558, 7.525, 13.743], [9.214, 4.061, 3.76], [1.122, 10.039, 11.813], [11.0, 9.471, 5.459], [13.965, 12.232, 8.788], [4.941, 4.987, 0.099], [0.587, 7.709, 0.713]], "Sb": [[6.827, 12.453, 10.052], [1.547, 4.878, 7.894], [3.422, 1.328, 6.311], [7.615, 3.099, 7.53], [2.928, 12.502, 0.583], [1.071, 5.245, 14.001], [6.441, 1.613, 1.461], [6.569, 2.608, 11.089], [4.164, 9.894, 11.144], [13.239, 1.55, 6.496], [11.647, 3.907, 6.935], [12.045, 3.174, 2.318], [6.772, 6.427, 10.496], [2.628, 2.17, 12.907], [1.751, 4.519, 3.76], [7.494, 6.268, 7.704], [1.411, 13.586, 12.347], [10.59, 0.795, 10.083], [5.678, 8.584, 4.082], [8.478, 0.639, 12.032], [5.132, 2.99, 3.684], [8.933, 5.226, 13.734], [10.089, 7.259, 8.509], [11.34, 11.806, 4.684], [12.792, 5.01, 9.402], [3.448, 13.192, 10.266], [3.604, 3.883, 9.667], [5.616, 8.522, 7.382], [12.668, 10.083, 12.354], [5.605, 13.014, 13.736], [7.69, 10.29, 8.295], [8.562, 8.726, 10.504], [3.404, 1.239, 1.519], [2.747, 6.361, 5.72], [6.729, 10.772, 12.277], [10.049, 5.208, 10.567], [10.86, 13.099, 7.328], [4.201, 7.441, 9.637]]}}, "run_times": ["melt and quench on a learned NEP in LAMMPS, and an anneal on PET-MAD-S 1.6, 6 runs (100 atoms): 1,308 to 1,355 s each on 4 vCPUs (AMD EPYC).", "r²SCAN+rVV10 relaxation in VASP, 6 runs (100 atoms): 453 to 1,876 s each on 16 vCPUs (AMD EPYC, Intel Xeon).", "r²SCAN response to a field in VASP, with no result, 2 runs: 6,551 to 7,106 s each on 16 vCPUs (AMD EPYC).", "r²SCAN+rVV10 elastic constants in VASP, 6 runs (100 atoms): 709 to 1,094 s each on 16 vCPUs (AMD EPYC, Intel Xeon).", "HSE06 levels in VASP, 4 runs (100 atoms): 183 to 285 s each on 16 vCPUs (AMD EPYC, Intel Xeon).", "r²SCAN optical spectrum in VASP, 4 runs (100 atoms): 554 to 736 s each on 16 vCPUs (AMD EPYC, Intel Xeon).", "r²SCAN response to a field in VASP, 2 runs (100 atoms): 1,462 to 1,854 s each on 16 vCPUs (Intel Xeon).", "r²SCAN+rVV10 force constants in VASP, 2 runs (100 atoms): 457 to 577 s each on 16 vCPUs (AMD EPYC)."]}